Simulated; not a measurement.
{"formula": "Ag2HgSnSe2S2", "space_group": "Fmm2", "property": "Seebeck coefficient against doping and temperature", "of": {"carriers": "holes"}, "method": {"name": "Boltzmann equation at a constant relaxation time, on r²SCAN's bands with spin–orbit coupling and without rVV10", "program": "The DFT code and BoltzTraP2 26.3.1", "known_error": "In our tests on six undoped semimetals at 300 K, it had the wrong sign in four, and missed the measured coefficients by 9 to 177 μV/K. In later tests with the DFT code on ScAs and WSi₂, whose bands overlap by over 1 eV, it had the right signs, and missed their small coefficients by up to 7 μV/K. In our tests on 18 doped crystals with gaps under 1 eV in r²SCAN, it missed 76 measured coefficients by 24 μV/K in the median, and nine in ten by under 100."}, "notes": ["BoltzTraP2 interpolated the bands from 204 k-points that symmetry leaves distinct, and misses further points near the edges by about 2 meV.", "The undoped values hang on the gap, and the coefficient above all on the assumption that electrons and holes have the same relaxation time.", "Each mass is that of one parabolic band with as many holes and the same conductivity or Seebeck coefficient. Those are of the holes alone, and count the undoped crystal's own among them.", "The values without an axis are for grains of all orientations side by side.", "While one sign of carrier conducts, the coefficient depends on how the relaxation time changes with energy, and not on its length. The second set of values has scattering in proportion to the density of states, which in doped crystals missed measurements by more, nearly always falling short, and sometimes had the wrong sign.", "Doping only moves the Fermi level in the static crystal's bands, which is crude at 10²¹ per cm³. Phonon drag and polarons are left out, and whether the crystal can be so doped or so heated isn't calculated.", "The remaining notes are on the crystal's structure and ground state.", "r²SCAN+rVV10 puts Cu's and Ag's filled d levels too high, so such a compound's gap is typically 0.6 to 1.1 eV too narrow, and can close."], "caution": "Some of these results are doubtful; see the notes after them.", "values": {"net_doping_per_cm3": [1e+18, 1e+19, 1e+20, 1e+21], "seebeck_coefficient_microvolt_per_K": {"300 K": [6, 247, 134, 80], "600 K": [-49, 76, 242, 130], "900 K": [-47, -6, 236, 164]}, "seebeck_coefficient_with_scattering_by_density_of_states_microvolt_per_K": {"300 K": [-116, -182, 14, 21], "600 K": [-54, -86, -153, 15], "900 K": [-40, -50, -114, -63]}, "seebeck_coefficient_by_axis_microvolt_per_K": {"a": {"300 K": [94, 254, 123, 79], "600 K": [18, 161, 236, 122], "900 K": [18, 74, 259, 150]}, "b": {"300 K": [-148, 134, 194, 97], "600 K": [-118, -76, 271, 170], "900 K": [-104, -89, 176, 212]}, "c": {"300 K": [-35, 258, 152, 74], "600 K": [-76, 40, 248, 127], "900 K": [-75, -41, 218, 164]}}, "conductivity_over_relaxation_time_1e18_per_ohm_m_s": {"300 K": [0.27, 0.59, 4.3, 29], "600 K": [1.2, 1.1, 3.6, 27], "900 K": [2.7, 2.4, 3.6, 25]}, "conductivity_over_relaxation_time_by_axis_1e18_per_ohm_m_s": {"a": {"300 K": [0.42, 1.3, 9.3, 55], "600 K": [1.6, 1.7, 7.3, 52], "900 K": [3.2, 3.1, 6.5, 46]}, "b": {"300 K": [0.2, 0.12, 0.81, 11], "600 K": [1.1, 0.74, 1.1, 12], "900 K": [2.5, 2.2, 1.8, 13]}, "c": {"300 K": [0.18, 0.32, 2.7, 20], "600 K": [0.96, 0.78, 2.4, 19], "900 K": [2.3, 2.0, 2.5, 17]}}, "undoped_seebeck_coefficient_microvolt_per_K": {"300 K": -76, "600 K": -59, "900 K": -51}, "undoped_seebeck_coefficient_with_scattering_by_density_of_states_microvolt_per_K": {"300 K": -85, "600 K": -50, "900 K": -39}, "undoped_seebeck_coefficient_by_axis_microvolt_per_K": {"a": {"300 K": -20, "600 K": 2, "900 K": 12}, "b": {"300 K": -143, "600 K": -119, "900 K": -106}, "c": {"300 K": -101, "600 K": -85, "900 K": -78}}, "undoped_conductivity_over_relaxation_time_1e18_per_ohm_m_s": {"300 K": 0.33, "600 K": 1.3, "900 K": 2.7}, "undoped_conductivity_over_relaxation_time_by_axis_1e18_per_ohm_m_s": {"a": {"300 K": 0.46, "600 K": 1.6, "900 K": 3.2}, "b": {"300 K": 0.3, "600 K": 1.2, "900 K": 2.6}, "c": {"300 K": 0.23, "600 K": 1.0, "900 K": 2.3}}, "undoped_carriers_of_each_sign_per_cm3": {"300 K": 6.6e+17, "600 K": 4.2e+18, "900 K": 1.3e+19}, "fermi_level_below_the_valence_band_top_eV": {"300 K": [-0.07, -0.01, 0.07, 0.21], "600 K": [-0.15, -0.1, 0.02, 0.19], "900 K": [-0.22, -0.19, -0.06, 0.16]}, "conductivity_mass_in_electron_masses": {"300 K": [0.5, 0.51, 0.66, 0.98], "600 K": [0.75, 0.75, 0.81, 1.0], "900 K": [0.93, 0.93, 0.96, 1.1]}, "seebeck_mass_in_electron_masses": {"300 K": [0.88, 0.9, 1.1, 2.8], "600 K": [1.5, 1.5, 1.7, 2.5], "900 K": [2.0, 2.0, 2.0, 2.3]}, "highest_power_factor_over_relaxation_time_1e10_W_per_m_K2_s": {"300 K": 19, "600 K": 46, "900 K": 68}, "doping_at_that_power_factor_per_cm3": {"300 K": 1e+21, "600 K": 1e+21, "900 K": 1e+21}, "seebeck_coefficient_at_that_power_factor_microvolt_per_K": {"300 K": 80, "600 K": 130, "900 K": 164}, "with_a_coefficient_of_at_least_100_microvolt_per_K": {"highest_power_factor_over_relaxation_time_1e10_W_per_m_K2_s": {"300 K": 12}, "doping_at_that_power_factor_per_cm3": {"300 K": 4e+20}, "seebeck_coefficient_at_that_power_factor_microvolt_per_K": {"300 K": 100}}, "gap_of_these_bands_eV": 0.04}, "structure": {"cell": {"a": 8.166, "b": 8.421, "c": 12.063}, "sites": [["Ag", "8b", 0.25, 0.25, 0], ["Hg", "4a", 0, 0, 0.2337], ["Sn", "4a", 0, 0, 0.734], ["Se", "8c", 0, 0.2415, 0.8607], ["S", "8d", 0.2375, 0, 0.6119]], "relaxed_in": "r²SCAN+rVV10", "starting_structure": "a calculated one from the Open Quantum Materials Database"}, "ground_state": {"method": "r²SCAN+rVV10", "program": "dft", "energy_above_hull_meV_per_atom": 33, "magnetic_order": "none"}, "notes_on_the_results": {"notes": ["The undoped crystal's own electrons and holes change the coefficient by 10 μV/K or more up to 10¹⁹ per cm³ at 300 K, up to 10²⁰ at 600 K and up to 10²⁰ at 900 K, and the second set's often at heavier doping and lower temperature too. Those values, of which some even have their sign reversed, hang on the gap, and on giving electrons and holes the same relaxation time. r²SCAN usually makes a gap too narrow. HSE06 gives these bands a gap of 0.59 eV.", "The bands have a gap of 0.04 eV, against a gap or overlap of under 0.05 eV without spin–orbit coupling. A narrow gap or an overlap can change much with the method, and these results with it.", "Within 0.3 eV of their top, the valence bands have maxima at Γ (one valley), at the zone-boundary point k = (1, 0, 0) (one valley, in one spin–orbit branch, 0.19 eV lower) and at Γ (one valley, 0.28 eV lower). Here k is in the reciprocal axes of the conventional cell. Valleys with a barrier of under 15 meV between them count as one. Where the coupling parts the spins, a valley that is named for a point may lie beside it.", "If the real crystal has a gap, even HSE06 may leave it too narrow or closed, since the structure was relaxed without one, which can move the bonds that set it.", "The highest power factor is sought among the dopings of 10¹⁷ to 10²¹ per cm³ that give the coefficient the carriers' own sign, and leave the Fermi level within 0.5 eV of the gap. At 300, 600 and 900 K it is still rising at one of those limits. At 300 K its coefficient is under 100 μV/K in size, so the carriers' own conduction of heat would leave a poor thermoelectric."]}, "run_times": {"this_property": ["r²SCAN single point, 2 runs (8 atoms): 7 s (45 k-points) and 22 s (384 k-points) on 4 vCPUs (AMD EPYC).", "r²SCAN single point with band energies, 2 runs (8 atoms, 245 k-points): 19 s (bands at 183 k-points) and 30 s (bands at 601 k-points) on 16 vCPUs (AMD EPYC).", "r²SCAN single point with band energies (8 atoms, 245 k-points, bands at 4 k-points): 21 s on 4 vCPUs (AMD EPYC).", "r²SCAN+SOC single point with band energies, 4 runs (8 atoms, 245 k-points): from 21 s (bands at 64 k-points) to 52 s (bands at 110 k-points) on 16 vCPUs (AMD EPYC), summing to 2.1 min.", "BoltzTraP2, band interpolation and Boltzmann transport (8 atoms, 10 bands, 204 irreducible k-points): 13 s on 4 vCPUs (AMD EPYC).", "BoltzTraP2, band interpolation and search for valleys (8 atoms, 10 bands, 204 irreducible k-points): 12 s on 4 vCPUs (AMD EPYC).", "Together these used 52 vCPU-minutes."]}}